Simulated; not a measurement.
{"formula": "Hf3MnAl3Si2", "space_group": "P-62m", "property": "orbital make-up of the electronic states", "method": {"name": "r²SCAN, with Löwdin's projections of the states", "program": "our DFT code", "known_error": "In our tests on 61 crystals, our DFT code and VASP agreed within 0.05 eV on a centre and 1 point on a share nine times in ten, but another choice of orbitals often changes a share by 10 to 60% of itself, and typically moves a centre by 0.1 eV, or by 0.3 for an early metal's d and 0.7 for a metal's p."}, "notes": ["Our DFT code projects the states on free atoms' orbitals, made orthogonal by Löwdin's method, and our own script averages over energy, so counts and shares are approximate.", "A shell's centre is the mean energy of the middle 80% of its filled states, over all its element's atoms, and its marks are the means around their 10% and 90% points. Its count includes its share of the bonds, so a formally empty shell has one too.", "Energies are from the Fermi level, and states are counted down to −12 eV, or −17 for Hf 5d, Al 3p and Si 3p. A shell may have gaps between its marks, so its centre is a mean and needn't be a level. Weight in a distant band can pull a mark far out, and the centre too.", "Densities of states are of both spins, and are converged to about 5%, except beside narrow peaks and in dips. Those at the Fermi level are averaged over about 0.1 eV, so beside a steep edge they take in its tail.", "The rest of the states lies in shells that aren't named, such as most elements' outer s, or in no orbital, as between the atoms. Most metals' empty p shells aren't projected on, so their neighbours' counts and shares take in part of that weight.", "These states are calculated without spin–orbit coupling, which would split Hf 5d.", "The remaining notes are on the crystal's structure and ground state.", "r²SCAN can give a metal moments that are too large, or that the real one lacks, and can choose the wrong order."], "structure": {"cell": {"a": 6.539, "c": 3.947}, "sites": [["Hf", "3f", 0.4144, 0, 0], ["Mn", "1a", 0, 0, 0], ["Al", "3g", 0.7638, 0, 0.5], ["Si", "2d", "1/3", "2/3", 0.5]], "relaxed_in": "r²SCAN", "starting_structure": "a calculated one from the Alexandria database"}, "values": {"filled_shells": {"Hf 5d": {"electrons_per_atom": 3.2, "centre_eV": -2.87, "lower_mark_eV": -7.0, "upper_mark_eV": -0.6}, "Mn 3d": {"electrons_per_atom": 6.1, "centre_eV": -1.9, "lower_mark_eV": -3.5, "upper_mark_eV": -0.5}, "Al 3p": {"electrons_per_atom": 2.3, "centre_eV": -4.19, "lower_mark_eV": -8.9, "upper_mark_eV": -1.3}, "Si 3p": {"electrons_per_atom": 3.0, "centre_eV": -4.06, "lower_mark_eV": -7.1, "upper_mark_eV": -1.7}}, "states_at_the_fermi_level_per_eV_per_atom": 0.39, "mean_states_per_eV_per_atom_in_ranges_from_the_fermi_level": {"−1.5 to 0 eV": 0.47, "−0.3 to 0 eV": 0.49, "0 to 0.3 eV": 0.57, "0 to 1.5 eV": 0.58}, "shares_at_the_fermi_level_percent": {"Hf 5d": 58, "Mn 3d": 21, "Al 3p": 9, "Si 3p": 4, "the rest": 9}, "states_at_the_fermi_level_per_eV_per_atom_of_its_element": {"Hf 5d": 0.68, "Mn 3d": 0.73, "Al 3p": 0.1, "Si 3p": 0.077}}, "ground_state": {"method": "r²SCAN", "program": "our DFT code", "energy_above_hull_meV_per_atom": 94, "magnetic_order": "antiferromagnetic"}, "notes_on_the_results": {"notes": ["Within 1.5 eV of the Fermi level the density of states, per eV and atom and averaged over about 0.1 eV, is highest (0.82) at the lower end of that range. Within 1.5 eV of the Fermi level it is lowest (0.20) at −0.55 eV.", "The remaining notes are on the crystal's structure and ground state.", "Spin–orbit coupling takes the ground state's density of states at the Fermi level from 0.39 to 0.48 per eV per atom."]}, "run_times": {"this_property": ["Our DFT code, r²SCAN single point with density of states (18 atoms, 7×7×7 k-mesh, 13×13×13 k-mesh for the density of states, spin-polarised): 4.0 min on 16 vCPUs (AMD EPYC)."]}}